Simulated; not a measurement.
{"formula": "CsCl", "space_group": "Pm-3m", "property": "relaxed structure and ground state", "method": {"name": "BEEF-vdW", "program": "VASP 6.6.1", "in_general": "The crystal is relaxed with density functional theory in VASP, a plane-wave PAW code, using BEEF-vdW, a nonlocal van der Waals functional that was trained on molecules, solids and surfaces, with spin. DFT starts from a learned potential's guess (PET-MAD or PET-OMat) where that lies near the starting structure, and from the starting structure too where the guess goes far. A few collinear magnetic orders are tried wherever a moment survives, and the relaxation keeps the starting symmetry unless such an order lowers it. All this is at 0 K, for perfectly ordered crystals, without zero-point energy, spin–orbit coupling or a Hubbard U. VASP gives the energies, forces and stresses, and our own optimiser moves the atoms and the cell, with the stress corrected for the finite cutoff."}, "structure": {"cell": {"a": 4.276}, "sites": [["Cs", "1a", 0, 0, 0], ["Cl", "1b", 0.5, 0.5, 0.5]], "relaxed_in": "BEEF-vdW", "starting_structure": "a measured one from the Crystallography Open Database", "before_relaxation": {"space_group": "Pm-3m", "cell": {"a": 4.115}, "sites": [["Cs", "1a", 0, 0, 0], ["Cl", "1b", 0.5, 0.5, 0.5]]}}, "values": {"volume_Å3_per_atom": 39.1, "density_g_per_cm3": 3.58, "formation_energy_eV_per_atom": -2.121, "band_gap_eV": 5.14, "least_direct_gap_eV": 5.14, "magnetic_order": "none"}, "measured": ["Measured at an unlisted temperature: a = 4.123 Å (Wyckoff, Crystal Structures, volume 1, 1963; COD 9008789). The relaxed volume is 11.6% larger.", "The calculation began from the structure of COD 9009743 (the Crystallography Open Database).", "That cell is probably in kX units, and so 0.2% too short, which makes its volume 0.6% too small."], "notes_on_the_results": {"notes": ["Relaxed CsCl: space group Pm-3m, 2 atoms in the primitive cell, 39.10 Å³ per atom, 3.58 g/cm³", "Neighbours: Cs has 8 Cl at 3.70 Å [CsCl₈ cube]. Cl has 8 Cs at 3.70 Å.", "Formation energy: −2.121 eV per atom, from bcc Cs (space group Im-3m) and Cl₂ molecules.", "Magnetism: no moments survive from a start with parallel spins.", "Band gap (BEEF-vdW): 5.14 eV, direct, at Γ."]}, "run_times": {"this_calculation": ["VASP, BEEF-vdW single point (2 atoms, 54 k-points, spin-polarised, light settings): 16 s on 16 vCPUs (AMD EPYC).", "The learned potential PET-OMat, finite-difference Hessian to precondition DFT's relaxation, 2 runs (2 atoms): 7 to 11 s each on 4 vCPUs (AMD EPYC).", "VASP, BEEF-vdW relaxation, 2 runs (2 atoms): 40 s (256 k-points, 3 steps) and 57 s (54 k-points, 5 steps) on 16 vCPUs (AMD EPYC).", "VASP, BEEF-vdW single point with band energies (2 atoms, 108 k-points, bands at 53 k-points): 23 s on 16 vCPUs (AMD EPYC).", "Together these used 37 vCPU-minutes."]}}